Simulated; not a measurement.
{"formula": "Y5Bi", "space_group": "Cmmm", "property": "relaxed structure and formation energy", "method": {"name": "r²SCAN", "program": "our DFT code", "known_error": "On alloys and other crystals with few anions or none in our tests, it missed measured formation enthalpies by 0.05 eV per atom and volumes by 1.5% on average. Its competing phases and elements may have used any of our builds. Put on one zero, their energies agreed within 0.13 meV per atom in nine of ten, but about one magnetic run in fifty ended in another state."}, "notes": ["A learned potential took the relaxation's first steps, and DFT finished it. No distortion of lower symmetry was looked for, except any that an order of spins or orbitals brings, so the crystal may be unstable against one.", "The values with spin–orbit coupling rest on a further run, with no atom moved and the spins started along c. All the others leave it out. In our tests on six compounds, our DFT code and VASP differed by 0.01 eV per atom on average in the coupling's effect on the formation energy.", "The hull is built from a list of measured and predicted phases of these elements, in the same method. Most of those were relaxed by a learned potential and then loosely by DFT, which in a few left the potential's cell as it was.", "In our tests the cohesive energies of 22 transition metals missed by 0.4 eV per atom on average, and a compound carries its elements' errors in proportion.", "Without spin–orbit coupling, which lowers free atoms of Tl, Pb, Bi and Po, the cohesive energy is too high.", "The states at the Fermi level are averaged over about 0.1 eV.", "A label such as Y1 counts that element's sites, in the structure's order.", "The formation energy is relative to hcp Y (ferromagnetic in r²SCAN, unlike the real metal; the moments lower that metal by about 40 meV per Y atom) and rhombohedral Bi.", "Our list of phases has no other structure of this formula, so none was compared.", "r²SCAN can give a metal moments that are too large, or that the real one lacks, and can choose the wrong order."], "structure": {"cell": {"a": 4.859, "b": 15.384, "c": 4.986}, "sites": [["Y", "2a", 0, 0, 0], ["Y", "4i", 0, 0.3278, 0], ["Y", "4j", 0, 0.1613, 0.5], ["Bi", "2c", 0.5, 0, 0.5]], "relaxed_in": "r²SCAN", "before_relaxation": {"source": "a calculated one from the Alexandria database", "space_group": "Cmmm", "cell": {"a": 4.874, "b": 15.161, "c": 4.956}, "sites": [["Y", "2a", 0, 0, 0], ["Y", "4i", 0, 0.3298, 0], ["Y", "4j", 0, 0.1626, 0.5], ["Bi", "2c", 0.5, 0, 0.5]]}}, "values": {"formation_energy_eV_per_atom": -0.254, "energy_above_hull_meV_per_atom": 130, "cohesive_energy_eV_per_atom": 4.07, "band_gap_eV": 0.0, "states_at_fermi_level_per_eV_per_atom": 0.84, "unenhanced_sommerfeld_coefficient_mJ_per_K2_per_mol_of_atoms": 1.97, "density_g_per_cm3": 5.82, "volume_Å3_per_atom": 31.06, "magnetic_order": "ferromagnetic", "kind_of_order_is_decided_in_this_method": true, "net_moment_μB_per_formula_unit": 0.73, "formation_energy_with_spin_orbit_eV_per_atom": -0.236, "band_gap_with_spin_orbit_eV": 0.0, "states_at_fermi_level_with_spin_orbit_per_eV_per_atom": 0.82, "dimensions_of_bonding": 3, "is_polar": false, "nearest_neighbours_Å": {"Y–Y": 3.41, "Y–Bi": 3.47}, "neighbours": {"Y1": "4 Bi at 3.48 Å and 8 Y (4 at 3.52 and 4 at 3.59 Å)", "Y2": "10 Y at 3.41 to 3.59 Å and 2 Bi at 3.64 Å [cuboctahedron]", "Y3": "2 Bi at 3.47 Å and 10 Y at 3.49 to 3.65 Å", "Bi": "12 Y (4 at 3.47, 4 at 3.48 and 4 at 3.64 Å) [cuboctahedron]"}, "lowest_mixture_of_other_formulas": [{"formula": "Y", "share_of_atoms": 0.556}, {"formula": "Y5Bi3", "space_group": "Pnma", "share_of_atoms": 0.444, "formation_energy_eV_per_atom": -0.866, "structure_is_from": "the Materials Project"}], "energy_above_that_mixture_meV_per_atom": 130}, "run_times": {"relaxation_and_ground_state": ["The learned potential PET-MAD, first guess at the structure, which DFT may not use (6 atoms): 10 s on 4 vCPUs (AMD EPYC).", "Our DFT code, r²SCAN single point, 8 runs: from 14 s (6 atoms, 200 k-points, light settings) to 95 s (12 atoms, 96 k-points, spin-polarised, light settings) on 4 vCPUs (Intel Xeon), summing to 6.1 min.", "Our DFT code, r²SCAN single point, 5 runs (spin-polarised): from 13 s (12 atoms, 96 k-points, light settings) to 88 s (24 atoms, 120 k-points) on 16 vCPUs, summing to 3.2 min.", "Our DFT code, r²SCAN relaxation, 4 runs (spin-polarised): from 23 s (12 atoms, 112 k-points, 6 steps) to 66 s (12 atoms, 112 k-points, 7 steps) on 16 vCPUs, summing to 3.2 min.", "Our DFT code, r²SCAN single point (12 atoms, 96 k-points, spin-polarised, light settings): 3.1 min on 4 vCPUs (Intel Xeon).", "Our DFT code, r²SCAN single point with band energies (6 atoms, 480 k-points, bands at 238 k-points, spin-polarised): 21 s on 16 vCPUs (AMD EPYC).", "Our DFT code, r²SCAN single point with density of states (6 atoms, 100 k-points, 800-point k-mesh for the density of states, spin-polarised): 45 s on 16 vCPUs (Intel Xeon).", "Our DFT code, r²SCAN+SOC single point with density of states (6 atoms, 100 k-points, 800-point k-mesh for the density of states): 46 s on 16 vCPUs (Intel Xeon).", "Together these used 2.8 vCPU-hours."]}}